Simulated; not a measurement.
{"formula": "RhPt2B", "space_group": "Cm", "property": "plasma frequency and Fermi velocity", "method": {"name": "r²SCAN", "program": "The DFT code and BoltzTraP2 26.3.1", "known_error": "In our tests on 28 metals, its plasma frequencies missed the measured ones by 13% in the median and were mostly too high, most of all in the magnets Fe and FeSn, at 1.7 and 2.6 times the measured."}, "notes": ["BoltzTraP2 interpolated the bands from 1130 irreducible k-points. The sums over the Fermi surface are at 300 K, without spin–orbit coupling. The plasma frequency is Drude's, unscreened. All electrons are taken to have one mean free path λ, which isn't calculated. Correlations that make electrons heavier are left out."], "structure": {"cell": {"a": 9.137, "b": 2.793, "c": 4.784, "beta": 121.23}, "sites": [["Rh", "2a", 0, 0, 0], ["Pt", "2a", 0.1808, 0, 0.6752], ["Pt", "2a", 0.3627, 0, 0.365], ["B", "2a", 0.6764, 0, 0.0187]], "relaxed_in": "r²SCAN", "starting_structure": "a calculated one from the Alexandria database"}, "values": {"plasma_frequency_eV": 5.32, "rms_fermi_velocity_1e5_m_per_s": 4.87, "resistivity_times_mean_free_path_1e-16_ohm_m2": 8.98, "lowest_plasma_frequency_eV": 4.25, "highest_plasma_frequency_eV": 6.68, "resistivity_times_mean_free_path_along_best_axis_1e-16_ohm_m2": 5.44, "resistivity_times_mean_free_path_along_worst_axis_1e-16_ohm_m2": 15.0}, "ground_state": {"method": "r²SCAN", "program": "dft", "energy_above_hull_meV_per_atom": 87, "magnetic_order": "none"}, "notes_on_the_results": {"notes": ["The plasma frequency is 6.68 eV along b, 4.73 at 13° from c and 4.25 at 13° from the normal to the bc plane, with a root mean square of 5.32. On their own k-mesh, these sums have 0.60 states per eV and atom at the Fermi level.", "The resistivity times λ is 5.44 × 10⁻¹⁶ Ω m² along b, 12.0 at 9° from c and 15.0 at 9° from the normal to the bc plane, with a harmonic mean of 8.98."]}, "run_times": {"this_property": ["r²SCAN single point with band energies, 2 runs (4 atoms, 960 k-points): 37 s (bands at 320 k-points) and 41 s (bands at 414 k-points) on 4 vCPUs (Intel Xeon).", "r²SCAN single point with band energies (4 atoms, 960 k-points, bands at 1,130 k-points): 6 s on 16 vCPUs (AMD EPYC).", "BoltzTraP2, band interpolation and Boltzmann transport, 2 runs (4 atoms, 6 bands): 12 s (414 irreducible k-points) and 16 s (1,130 irreducible k-points) on 4 vCPUs (Intel Xeon).", "Together these used 8.7 vCPU-minutes."]}}